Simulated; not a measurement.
{"formula": "NaFe(SO4)F", "space_group": "C2/c", "property": "relaxed structure and formation energy", "method": {"name": "r²SCAN+U (U = 2.5 eV on Fe)", "program": "dft", "known_error": "On oxides and halides with a U in our tests, it missed measured formation enthalpies by 0.03 eV per atom and volumes by 1% on average. Its competing phases and elements may have used any of our builds. Put on one zero, their energies agreed within 0.13 meV per atom in nine of ten, but about one magnetic run in fifty ended in another state."}, "notes": ["The hull is built from a list of measured and predicted phases of these elements, in the same method. Most of those were relaxed by a learned potential and then loosely by DFT, which in a few left the potential's cell as it was.", "The energies of the metals with a U, and of O₂, F₂ and Cl₂, each have a shift that is fitted to measured formation enthalpies.", "In our tests on fluorides of Cr and Co, the method favoured the metal's higher valence by about 0.2 eV per metal atom, which bears on the energy above the hull.", "A label such as O1 counts that element's sites, in the structure's order.", "The formation energy is relative to bcc Na, Fe's fitted energy, orthorhombic S₈, O₂'s fitted energy and F₂'s fitted energy.", "Our list of phases has no other structure of this formula, so none was compared.", "Its gap is called direct or indirect in the zone of the magnetic cell, which is twice as large as the crystal's primitive cell and folds its bands.", "In our tests on oxides, the gap in r²SCAN with a U missed measured ones by 0.5 eV on average, and was about as often too wide as too narrow.", "r²SCAN+U can choose the wrong magnetic order, or give one to a crystal that really has none."], "caution": "Some of these results are doubtful; see the notes after them.", "structure": {"cell": {"a": 6.648, "b": 8.714, "c": 7.199, "beta": 113.34}, "sites": [["Na", "4e", 0, 0.3389, 0.25], ["Fe", "4a", 0, 0, 0], ["S", "4e", 0, 0.6814, 0.25], ["O", "8f", 0.1107, 0.2208, 0.6495], ["O", "8f", 0.1615, 0.419, 0.9031], ["F", "4e", 0, 0.0881, 0.25]], "relaxed_in": "r²SCAN+U (U = 2.5 eV on Fe)", "before_relaxation": {"source": "a calculated one from the Materials Project", "space_group": "C2/c", "cell": {"a": 6.776, "b": 8.791, "c": 7.352, "beta": 113.6}, "sites": [["Na", "4e", 0, 0.3382, 0.25], ["Fe", "4a", 0, 0, 0], ["S", "4e", 0, 0.6809, 0.25], ["O", "8f", 0.1064, 0.2214, 0.6484], ["O", "8f", 0.1623, 0.4198, 0.8993], ["F", "4e", 0, 0.0864, 0.25]]}}, "values": {"formation_energy_eV_per_atom": -2.009, "energy_above_hull_meV_per_atom": 0, "band_gap_eV": 3.67, "gap_is_direct": true, "least_direct_gap_eV": 3.67, "density_g_per_cm3": 3.36, "volume_Å3_per_atom": 11.97, "magnetic_order": "antiferromagnetic", "kind_of_order_is_decided_in_this_method": true, "net_moment_μB_per_formula_unit": 0.0, "dimensions_of_bonding": 3, "is_polar": false, "nearest_neighbours_Å": {"S–O": 1.48, "Fe–F": 1.96, "Na–F": 2.19}, "neighbours": {"Na": "1 F at 2.19 Å and 8 O (4 at 2.42 to 2.45 and 4 at 2.86 to 3.16 Å) [2 more O at 3.65 Å]", "Fe": "2 F at 1.96 Å (180° apart) and 4 O at 2.19 Å [FeF₂O₄ octahedron]", "S": "4 O (2 at 1.48 and 2 at 1.49 Å)", "O1": "1 S at 1.49 Å, 1 Fe at 2.19 Å (S–O–Fe 128°) and 2 Na at 2.45 and 2.86 Å", "O2": "1 S at 1.48 Å, 1 Fe at 2.19 Å and 2 Na at 2.42 and 3.16 Å", "F": "2 Fe at 1.96 Å (134° apart) and 1 Na at 2.19 Å"}, "shortest_distances_of_other_pairs_Å": {"Na–S": 2.98, "Na–Fe": 3.39, "Fe–Fe": 3.6}, "lowest_mixture_of_other_formulas": [{"formula": "Na6Fe(SO4)4", "space_group": "P2_1/c", "share_of_atoms": 0.562, "formation_energy_eV_per_atom": -1.969, "structure_is_from": "the Materials Project"}, {"formula": "FeSO4", "space_group": "Cmcm", "share_of_atoms": 0.25, "formation_energy_eV_per_atom": -1.642, "structure_is_from": "the Materials Project"}, {"formula": "FeF2", "space_group": "P4_2/mnm", "share_of_atoms": 0.188, "formation_energy_eV_per_atom": -2.537, "structure_is_from": "the Materials Project"}], "energy_above_that_mixture_meV_per_atom": -15}, "notes_on_the_results": {"notes": ["A learned potential took the relaxation's first steps, and DFT finished it. Its relaxation looked for no distortion of lower symmetry, except any that an order of spins or orbitals brings. A separate calculation of its harmonic phonons, in the same method, gave an imaginary mode. That may mean that the crystal would distort at 0 K, but in a metal or a magnet it can also be only an error of that calculation. These values are for the structure as given.", "Through its 8 O and 1 F, Na shares edges with 4 Na, 4 Fe and 3 S, and corners with 2 Fe and 2 S. Through its 4 O and 2 F, Fe shares edges with 4 Na, and corners with 2 Na, 2 Fe (Fe–F–Fe 134°) and 4 S. Through its 4 O, S shares edges with 3 Na, and corners with 2 Na and 4 Fe.", "The relaxed crystal is itself among the listed phases, one from the Materials Project, and the Materials Project or the COD lists a sample in its space group.", "Occupations of the d shells' natural orbitals, out of 1 for each spin, with U = 2.5 eV on Fe: Fe, majority 1.00 × 3, 0.99 × 2 and minority 0.99, 0.10, 0.06, 0.03 × 2.", "The electrons with a U may settle in several states, and this is the lowest that a search found in this cell."]}, "run_times": {"relaxation_and_ground_state": ["r²SCAN+U single point, 9 runs: from 8 s (16 atoms, 48 k-points, light settings) to 24 s (16 atoms, 48 k-points, spin-polarised) on 4 vCPUs (AMD EPYC), summing to 2.5 min.", "r²SCAN+U single point, 9 runs (spin-polarised): from 10 s (32 atoms, 24 k-points, light settings) to 32 s (32 atoms, 120 k-points) on 16 vCPUs (AMD EPYC), summing to 2.5 min.", "r²SCAN+U search for the lowest filling of the orbitals, 2 runs (spin-polarised, light settings): 34 s (32 atoms, 8 k-points) and 40 s (16 atoms, 18 k-points) on 4 vCPUs (AMD EPYC).", "r²SCAN+U relaxation (16 atoms, 48 k-points, spin-polarised, 6 steps): 15 s on 16 vCPUs (AMD EPYC).", "r²SCAN+U single point with band energies, 2 runs (32 atoms, 120 k-points, spin-polarised): 40 s (bands at 10 k-points) and 84 s (bands at 87 k-points) on 16 vCPUs (AMD EPYC).", "Together these used 92 vCPU-minutes."]}}